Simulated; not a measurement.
{"formula": "Ba6ZrS8", "space_group": "Fm-3m", "property": "Seebeck coefficient against doping and temperature", "of": {"carriers": "holes"}, "method": {"name": "Boltzmann equation at a constant relaxation time, on r²SCAN's bands with spin–orbit coupling and without rVV10", "program": "The DFT code and BoltzTraP2 26.3.1", "known_error": "In our only tests with gaps over 1 eV in r²SCAN, on three oxides and TiCoSb, whose gaps reach 2.2 eV, it fell short of all 14 measured coefficients, typically by a third."}, "notes": ["BoltzTraP2 interpolated the bands from 42 k-points that symmetry leaves distinct, and misses further points near the edges by about 3 meV.", "Each mass is that of one parabolic band with as many holes and the same conductivity or Seebeck coefficient.", "While one sign of carrier conducts, the coefficient depends on how the relaxation time changes with energy, and not on its length. The second set of values has scattering in proportion to the density of states, which in doped crystals missed measurements by more, nearly always falling short, and sometimes had the wrong sign.", "Doping only moves the Fermi level in the static crystal's bands, which is crude at 10²¹ per cm³. Phonon drag and polarons are left out, and whether the crystal can be so doped or so heated isn't calculated.", "The remaining notes are on the crystal's structure and ground state.", "The gap in r²SCAN+rVV10 is typically 20 to 30% too narrow, by our tests."], "caution": "Some of these results are doubtful; see the notes after them.", "values": {"net_doping_per_cm3": [1e+18, 1e+19, 1e+20, 1e+21], "seebeck_coefficient_microvolt_per_K": {"300 K": [694, 497, 304, 124], "600 K": [771, 572, 374, 179], "900 K": [807, 609, 411, 214]}, "seebeck_coefficient_with_scattering_by_density_of_states_microvolt_per_K": {"300 K": [575, 378, 198, 73], "600 K": [701, 503, 308, 129], "900 K": [763, 564, 367, 178]}, "conductivity_over_relaxation_time_1e18_per_ohm_m_s": {"300 K": [0.019, 0.19, 1.9, 18], "600 K": [0.014, 0.14, 1.4, 13], "900 K": [0.011, 0.11, 1.1, 9.9]}, "fermi_level_below_the_valence_band_top_eV": {"300 K": [-0.13, -0.07, 0.0, 0.08], "600 K": [-0.33, -0.21, -0.09, 0.04], "900 K": [-0.56, -0.39, -0.21, -0.02]}, "conductivity_mass_in_electron_masses": {"300 K": [1.5, 1.5, 1.5, 1.6], "600 K": [1.9, 2.0, 2.0, 2.2], "900 K": [2.6, 2.6, 2.6, 2.9]}, "seebeck_mass_in_electron_masses": {"300 K": [4.7, 4.8, 4.9, 4.7], "600 K": [4.3, 4.3, 4.3, 4.0], "900 K": [3.8, 3.8, 3.8, 3.6]}, "highest_power_factor_over_relaxation_time_1e10_W_per_m_K2_s": {"300 K": 30, "600 K": 42, "900 K": 45}, "doping_at_that_power_factor_per_cm3": {"300 K": 6e+20, "600 K": 9e+20, "900 K": 1e+21}, "seebeck_coefficient_at_that_power_factor_microvolt_per_K": {"300 K": 162, "600 K": 186, "900 K": 214}, "gap_of_these_bands_eV": 2.56}, "structure": {"cell": {"a": 12.519}, "sites": [["Ba", "24d", 0, 0.25, 0.25], ["Zr", "4a", 0, 0, 0], ["S", "8c", 0.25, 0.25, 0.25], ["S", "24e", 0.2103, 0, 0]], "relaxed_in": "r²SCAN+rVV10", "starting_structure": "a calculated one, made by putting other elements into a structure from the Materials Project or the Crystallography Open Database and relaxing it with the learned potential PET-OMat"}, "ground_state": {"method": "r²SCAN+rVV10", "program": "dft", "energy_above_hull_meV_per_atom": 46, "magnetic_order": "none"}, "notes_on_the_results": {"notes": ["The bands have a gap of 2.56 eV, against a gap of 2.60 eV without spin–orbit coupling.", "Within 0.3 eV of their top, the valence bands have maxima at Γ (one valley, shared by 2 bands), at X (3 valleys, 0.04 eV lower), at X (3 valleys, 0.06 eV lower), at Γ (one valley, 0.09 eV lower) and further off at other points. Valleys with a barrier of under 15 meV between them count as one.", "The highest power factor is sought among the dopings of 10¹⁷ to 10²¹ per cm³ that give the coefficient the carriers' own sign, and leave the Fermi level within 0.5 eV of the gap. At 900 K it is still rising at one of those limits."]}, "run_times": {"this_property": ["r²SCAN single point, 2 runs (15 atoms): 5 s (3×3×3 k-mesh) and 10 s (5×5×5 k-mesh) on 4 vCPUs.", "r²SCAN single point with band energies, 2 runs (15 atoms, 3×3×3 k-mesh): 6 s (bands at 5 k-points) and 14 s (bands at 22 k-points) on 4 vCPUs.", "r²SCAN+SOC single point with band energies, 3 runs (15 atoms, 3×3×3 k-mesh): from 7 s (bands at 7 k-points) to 80 s (bands at 53 k-points) on 16 vCPUs, summing to 1.8 min.", "BoltzTraP2, band interpolation and Boltzmann transport (15 atoms, 20 bands, 42 irreducible k-points): 6 s on 4 vCPUs (Intel Xeon).", "BoltzTraP2, band interpolation and search for valleys (15 atoms, 20 bands, 42 irreducible k-points): 2 s on 4 vCPUs (Intel Xeon).", "Together these used 31 vCPU-minutes."]}}